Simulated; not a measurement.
{"formula": "Li5CuO2S", "space_group": "P4/mmm", "property": "effective masses", "method": {"name": "r²SCAN without spin–orbit coupling or phonons, as the bare bands' conductivity masses, averaged over each edge's carriers at 300 K", "program": "The DFT code and BoltzTraP2 26.3.1", "known_error": "In our tests against HSE06 with spin–orbit coupling, r²SCAN's mean masses were 8% off for the electrons of 12 semiconductors and 13% off for the holes of nine, which were mostly too light."}, "notes": ["A carrier's mass is the harmonic mean over directions.", "The distance to the next band is the least at one k-point, among the states within 0.1 eV of the edge.", "The remaining notes are on the crystal's structure and ground state.", "r²SCAN binds monovalent Cu in oxides too weakly against divalent Cu and the metal, by about 0.1 eV for each Cu atom in our test against measurement. So it makes Cu₂O unstable against CuO and Cu, though the real one is stable.", "r²SCAN puts Cu's and Ag's filled d levels too high, so such a compound's gap is typically 0.6 to 1.1 eV too narrow, and can close."], "caution": "Some of these results are doubtful; see the notes after them.", "structure": {"cell": {"a": 3.814, "c": 7.65}, "sites": [["Li", "1a", 0, 0, 0], ["Li", "4i", 0, 0.5, 0.222], ["Cu", "1b", 0, 0, 0.5], ["O", "2g", 0, 0, 0.2648], ["S", "1c", 0.5, 0.5, 0]], "relaxed_in": "r²SCAN", "starting_structure": "a calculated one from the Materials Project"}, "values": {"electron_mass_mₑ": 0.93, "electron_masses_by_direction_mₑ": {"in the ab plane": 0.73, "along c": 2.1}, "electron_density_of_states_mass_mₑ": 1.5, "effective_density_of_conduction_states_at_300_K_per_cm3": 4.6e+19, "conduction_bottom_at": "X", "distance_to_the_next_conduction_band_eV": 2.22, "hole_mass_mₑ": 2.1, "hole_masses_by_direction_mₑ": {"in the ab plane": 3.3, "along c": 1.2}, "hole_density_of_states_mass_mₑ": 3.5, "effective_density_of_valence_states_at_300_K_per_cm3": 1.6e+20, "valence_top_at": "X", "distance_to_the_next_valence_band_eV": 0.0}, "ground_state": {"method": "r²SCAN", "program": "dft", "energy_above_hull_meV_per_atom": 64, "magnetic_order": "none"}, "notes_on_the_results": {"notes": ["HSE06 puts the valence top at Z, so the holes' masses may differ from these."]}, "run_times": {"this_property": ["r²SCAN single point with band energies, 2 runs (9 atoms, 72 k-points): 6 s (bands at 60 k-points) and 8 s (bands at 106 k-points) on 4 vCPUs (Intel Xeon).", "r²SCAN single point with band energies, 3 runs (9 atoms, 72 k-points): from 3 s to 8 s (both of those: bands at 320 k-points) on 16 vCPUs, summing to 16 s.", "BoltzTraP2, band interpolation and Boltzmann transport (9 atoms, 4 bands, 404 irreducible k-points): 6 s on 4 vCPUs (Intel Xeon).", "Together these used 5.6 vCPU-minutes."]}}